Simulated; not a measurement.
{"formula": "La6AgAl", "space_group": "I4/mmm", "property": "electric field gradients and quadrupole couplings", "method": {"name": "r²SCAN", "program": "dft", "known_error": "In our tests on 74 crystals, 83 quadrupole couplings of various elements lay typically 10% from the measured ones, and within 25% four times in five, though small ones can be far off."}, "notes": ["The gradients are for atoms at rest. Vzz is the tensor's principal value of largest size. A coupling is the size of eQVzz/h, for the isotope's tabulated quadrupole moment Q (Stone, IAEA, INDC(NDS)-0833, 2021). A site's number counts its element's sites in the structure's order."], "caution": "Some of these results are doubtful; see the notes after them.", "structure": {"cell": {"a": 5.629, "c": 15.981}, "sites": [["La", "4e", 0, 0, 0.2795], ["La", "8g", 0, 0.5, 0.1082], ["Ag", "2a", 0, 0, 0], ["Al", "2b", 0, 0, 0.5]], "relaxed_in": "r²SCAN", "starting_structure": "a calculated one from the Alexandria database"}, "values": {"sites": {"La1": {"Vzz_1e21_V_per_m2": -4.8, "asymmetry": 0.0, "isotope": "139La", "quadrupole_coupling_size_MHz": 23.9, "highest_NQR_line_MHz": 5.13}, "La2": {"Vzz_1e21_V_per_m2": -13.2, "asymmetry": 0.16, "isotope": "139La", "quadrupole_coupling_size_MHz": 66.0, "highest_NQR_line_MHz": 14.1}, "Ag": {"Vzz_1e21_V_per_m2": -1.92, "asymmetry": 0.0}, "Al": {"Vzz_1e21_V_per_m2": -1.02, "asymmetry": 0.0, "Vzz_axis": "along c (towards a neighbouring La)", "isotope": "27Al", "quadrupole_coupling_size_MHz": 3.62, "highest_NQR_line_MHz": 1.09}}}, "ground_state": {"method": "r²SCAN", "program": "dft", "energy_above_hull_meV_per_atom": 40, "magnetic_order": "none"}, "notes_on_the_results": {"notes": ["By Löwdin's projections, Al's p orbital along the axis of Vzz holds 0.76 electrons, and the two across it 0.75 each on average. These counts move charge from anions to cations, so they compare only between sites with like neighbours, and to about 0.03 electron. In our tests an imbalance of under 0.2 electron followed the gradient poorly.", "At La1, La2 and Ag, a coarser mesh of k-points may change the gradient by up to a quarter, or by 0.04 × 10²¹ V/m² where it is small."]}, "run_times": {"this_property": ["r²SCAN single point with electric field gradients (8 atoms, 1,728 k-points): 15 s on 16 vCPUs (AMD EPYC).", "r²SCAN single point with electric field gradients (8 atoms, 800 k-points): 25 s on 4 vCPUs (AMD EPYC).", "r²SCAN single point (8 atoms, 392 k-points): 21 s on 4 vCPUs (AMD EPYC).", "Together these used 7.1 vCPU-minutes."]}}